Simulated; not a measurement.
{"formula": "RbNaPu2Cl8", "space_group": "P2/m", "property": "band gap", "method": {"name": "HSE06, without phonons or spin–orbit coupling", "program": "dft", "known_error": "We have no test on such magnets, and in our tests on four magnetic dioxides of actinides HSE06 missed the measured gap by 0.3 eV on average."}, "notes": ["Spin–orbit coupling, which is left out, splits a partly filled f shell, and may change this gap markedly.", "Coordinates of k are in the reciprocal axes of the conventional cell.", "The remaining notes are on the crystal's structure and ground state.", "A partly filled 5f shell has several states in r²SCAN, and a calculation can end in one that is up to 0.1 eV per atom above the lowest, with another gap and another ranking of the magnetic orders.", "r²SCAN puts the filled 5f levels of plutonium too high and the empty ones too low, so the real gap may be much wider than r²SCAN's, as it was by 1.5 to 2 eV in our tests of three dioxides.", "r²SCAN+rVV10 can choose the wrong magnetic order, or give one to a crystal that really has none."], "caution": "The crystal's structure or ground state is in some doubt; see the notes after the results.", "structure": {"cell": {"a": 6.735, "b": 8.694, "c": 6.301, "beta": 94.29}, "sites": [["Rb", "1a", 0, 0, 0], ["Na", "1b", 0, 0.5, 0], ["Pu", "2l", 0.5, 0.2571, 0.5], ["Cl", "2m", 0.2767, 0, 0.6049], ["Cl", "2n", 0.274, 0.5, 0.636], ["Cl", "4o", 0.2699, 0.2782, 0.14]], "relaxed_in": "r²SCAN+rVV10", "starting_structure": "a calculated one from the Alexandria database"}, "values": {"band_gap_eV": 3.64, "gap_type": "direct", "valence_top_at": "zone-boundary point k = (0.5, 0, 0)", "conduction_bottom_at": "zone-boundary point k = (0.5, 0, 0)", "least_direct_gap_eV": 3.64, "band_gap_with_spin_orbit_eV": null}, "ground_state": {"method": "r²SCAN+rVV10", "program": "dft", "energy_above_hull_meV_per_atom": 92, "band_gap_eV": 1.09, "band_gap_with_spin_orbit_eV": 0.91, "magnetic_order": "antiferromagnetic"}, "notes_on_the_results": {"notes": ["The valence bands are as high at the zone-boundary point k = (0.5, 0, −0.5), to within 0.01 eV.", "HSE06 with spin–orbit coupling isn't set up here for magnets. The change that the coupling makes in r²SCAN+rVV10 would leave a gap of 3.46 eV, but what it does to this partly filled shell there needn't hold in HSE06.", "The remaining notes are on the crystal's structure and ground state.", "The ground state's moments on plutonium are the spins alone, without the orbital moments that spin–orbit coupling brings. The real moments on plutonium, and their order, may be quite different, or they may vanish."]}, "run_times": {"this_property": ["HSE06 single point with band energies, 2 runs (12 atoms, 24 k-points, bands at 4 k-points, spin-polarised): 4.2 to 5.5 min each on 16 vCPUs.", "PBEsol+U single point, 2 runs (12 atoms, 8 k-points, spin-polarised): 11 to 21 s each on 4 vCPUs (Intel Xeon).", "PBEsol+U search for the lowest filling of the orbitals (12 atoms, 8 k-points, spin-polarised, light settings): 86 s on 4 vCPUs (Intel Xeon).", "Together these used 2.7 vCPU-hours."]}}